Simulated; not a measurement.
{"formula": "NiIr5", "space_group": "Amm2", "property": "magnetic ground state among collinear orders", "method": {"name": "r²SCAN", "program": "dft", "known_error": "On metals of V to Ni other than oxides and halides in our tests, it told rightly whether a magnet has a net moment or is an antiferromagnet in 82 of 96, made strong magnets' net moments 14% too large on average, and gave moments to 13 of 22 that have no magnetic order. Its competing phases and elements may have used any of our builds. Put on one zero, their energies agreed within 0.13 meV per atom in nine of ten, but about one magnetic run in fifty ended in another state."}, "notes": ["The moments are spins alone, and a site's is that within a sphere whose radius is about 0.4 of its atom's shortest bond.", "A label such as Ir1 counts that element's sites, in the structure's order.", "The values with spin–orbit coupling rest on a further run, with no atom moved and the spins started along c. All the others leave it out.", "Plain r²SCAN's moments in the antiferromagnetic metals that we tested were about right where the measured ones are large, but 1 to 2 μB too high where those are about 2 μB or less. Plain r²SCAN also gives moments, small or large, to many metals that have no magnetic order."], "caution": "Some of these results are doubtful; see the notes after them.", "values": {"magnetic_order": "antiferromagnetic", "kind_of_order_is_decided_in_this_method": true, "net_moment_μB_per_formula_unit": 0.0, "site_moments_μB": {"Ni": [0.76, -0.76], "Ir1": [0.09, -0.09], "Ir2": [0.19, -0.19], "Ir3": [0.18, -0.18], "Ir4": [0.27, -0.27]}, "with_spin_orbit": {"sizes_of_spin_moments_μB": {"Ni": 0.69, "Ir": {"from": 0.0, "to": 0.24}}}, "without_it_on_the_same_k_points": {"sizes_of_spin_moments_μB": {"Ni": 0.75, "Ir": {"from": 0.01, "to": 0.27}}}, "list_of_orders": [{"order": "the ground state's order (spins opposed in none of the Ni–Ni pairs at 2.72 Å, none at 4.35 Å and all of the Ir4–Ni pairs at 6.59 Å)", "energy_meV_per_magnetic_atom": -19.4}, {"order": "parallel spins", "energy_meV_per_magnetic_atom": 0}, {"order": "spins opposed in half of the Ni–Ni pairs at 2.72 Å, none at 4.35 Å and none of the Ir4–Ni pairs at 6.59 Å (0.2 μB on only half of the Ir)", "energy_meV_per_magnetic_atom": 6.1}]}, "structure": {"cell": {"a": 4.347, "b": 2.718, "c": 13.965}, "sites": [["Ni", "2a", 0, 0, 0], ["Ir", "2a", 0, 0, 0.3356], ["Ir", "2a", 0, 0, 0.6628], ["Ir", "2b", 0.5, 0, 0.1068], ["Ir", "2b", 0.5, 0, 0.4459], ["Ir", "2b", 0.5, 0, 0.7787]], "relaxed_in": "r²SCAN", "starting_structure": "a calculated one from the Alexandria database"}, "ground_state": {"method": "r²SCAN", "program": "dft", "energy_above_hull_meV_per_atom": 83}, "notes_on_the_results": {"notes": ["By their coarse meshes of k-points, the list's energies can be several meV off.", "Another structure of this formula, one from Alexandria in space group Pmmn, lies 46 meV per atom below the crystal.", "Spins are parallel out to 6.96 Å, and opposed in all of the Ni–Ni pairs at 7.11 Å and in all at 8.09 Å. The spins form alternating (001) layers, 7.0 Å apart.", "This is the lowest state found from nine collinear starts. The list's distances and energies, per Ni, are from rougher runs with fewer k-points, on the structure relaxed from parallel spins. With the full k-points, and relaxed only where that promised a gain, this state lies 18.6 meV per Ni below parallel spins. Relaxing this order promised next to no gain, so its structure is the one to which the parallel start relaxed. The list leaves out further states, from +12.0 up."]}}